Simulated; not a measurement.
{"fragment": "SiHF3", "formula": "SiHF3", "face": "Rh(211)", "about": "Part of a network of reactions for the thermal atomic layer deposition of Rh on itself. The slab was cut from the crystal at rev-vdW-DF2's lattice (a = 3.811 Å), and is 8.4 Å thick, with its lowest 50% of atoms held. It has (111) terraces three atoms wide, between (100) steps. In rev-vdW-DF2's tests of this slab with Cl, CO and an adatom, a finer k-mesh than the energies' moved an energy of adsorption by up to 0.02 eV (1.3%), a wider cell (where the site was the same) by 0.006 eV (0.4%), and more held layers by 0.03 eV (1.7%), where the percentages are of those energies' mean size. The clean slab has no moment in rev-vdW-DF2, but r²SCAN+rVV10 has a magnetic state that is 2 meV an atom lower, which isn't used.", "method": "Plane-wave PAW DFT. rev-vdW-DF2 made the structures and vibrations, from starts that learned potentials proposed, and r²SCAN+rVV10, optB88-vdW and RPBE are single points on those structures. optB88-vdW is close kin to rev-vdW-DF2, so their agreement shows little, and RPBE has no dispersion, so it binds large fragments too weakly. A star marks what is adsorbed. Each fragment is alone in its cell on a clean face, where a film that grows is crowded and rough. Energies are electronic, with no zero-point energy unless they say so. The slab is Rh72, with its lowest 36 atoms held, in a cell of 1.07 nm² by 27.5 Å, with a dipole correction. Its k-mesh is 2×2 shifted for structures and 3×3 for energies, which are extrapolated from a Gaussian smearing of 0.2 eV. Each energy had a search for lower electronic states. rev-vdW-DF2's also tested for a magnet, and the other methods have spin only where it found one. Free molecules and solids were relaxed in rev-vdW-DF2 too, in cells and meshes of their own, and each method has one cutoff for them and the slab. Atoms count as bonded within 1.22 times the sum of their covalent radii plus 0.1 Å, and hollows of different stacking aren't told apart. Wavenumbers are with the slab held still, so by the reduced mass the stretch of a bond to one of its atoms is too low, by up to about half where that atom is much the lighter.", "search": "The learned potential PET-MAD relaxed 112 starts, which were made by bringing the free molecule down onto the face, so a form that lies behind a barrier isn't among them. It then tried 64 changes to the lowest. Another learned potential relaxed 144 more starts. DFT relaxed 5 of the proposed structures.", "known_errors": ["Against 9 binding energies of H, O and small molecules on Ru, Rh and Ir, derived from measurements, the mean absolute error was 0.33 eV (29% of the mean size) in rev-vdW-DF2, 0.49 (43%) in r²SCAN+rVV10, 0.33 (29%) in optB88-vdW and 0.29 (25%) in RPBE. In rev-vdW-DF2, all of them were too strong. RPBE's error is mostly that of NH₃ and two alkanes, which it binds too weakly or not at all. In rev-vdW-DF2, 7 differences between them of over 0.2 eV (0.61 on average) were 25% off, and 100% had the right sign. So rev-vdW-DF2 missed our pass mark (0.2 eV and 25%, with differences under 50% off and 85% right in sign). Trends between faces are barely tested. No measured case had a halogen, a precursor or a large ligand, or was on Mo or a compound.", "A random 75 early fragments were searched again, about three times as hard and from another seed. In rev-vdW-DF2 that found a state over 0.1 eV lower (3% of a mean formation energy) in 6 of them, by at most 0.8 eV. The larger ones among them had had about 50 to 65 starts on PET-MAD, where later ones have 112."], "first_starts_that_became_something_else_on_PET-MAD": {"SiF3* + H*": 84}, "adsorption_energy_eV": {"reaction": "SiHF3(g) → SiHF3*", "rev-vdW-DF2": -0.22, "r²SCAN+rVV10": -0.37, "optB88-vdW": -0.31, "RPBE": 0.14, "range": "0.51 eV, 196% of their mean size (0.15 eV without RPBE)", "signs": "differ, but only by RPBE's"}, "formation_energy_eV": {"reaction": "3 HF(g) + SiH4(g) → SiHF3* + 3 H2(g)", "rev-vdW-DF2": -4.13, "r²SCAN+rVV10": -4.53, "optB88-vdW": -4.37, "RPBE": -3.38, "range": "1.15 eV, 28% of their mean size (0.40 eV without RPBE)", "signs": "agree"}, "desorption": {"about": "Whole, by detailed balance with an ideal gas, assuming that every collision sticks with no barrier, on 15 sites a nm². It may react sooner. The adsorbate's atoms vibrate harmonically on a rigid slab, with imaginary modes and those under 50 cm⁻¹ raised to that, which understates the entropy of what is loosely bound.", "°C": [200, 300, 400], "rev-vdW-DF2_zero_point_change_on_adsorbing_eV": 0.01, "free_energy_of_adsorption_at_10_Pa_eV": {"rev-vdW-DF2": [0.88, 1.09, 1.3], "r²SCAN+rVV10": [0.72, 0.94, 1.15], "optB88-vdW": [0.79, 1.0, 1.21]}, "log10_rate_constant_per_s": {"rev-vdW-DF2": [13.3, 13.5, 13.6], "r²SCAN+rVV10": [11.7, 12.1, 12.5], "optB88-vdW": [12.4, 12.7, 13.0], "range": [1.6, 1.4, 1.1]}, "unbound_at_this_structure_or_too_weakly_bound_for_a_rate_in": ["RPBE"]}, "in_rev-vdW-DF2": {"bonded": "no bond to the slab", "bonds_to_the_slab_Å": "none, and the nearest contact is 3.02 Å", "own_bonds_Å": {"F1–Si2": 1.59, "Si2–H3": 1.47, "Si2–F4": 1.58, "Si2–F5": 1.59}, "bader_charge_e": -0.05, "bader_charges_e": {"F1": -0.86, "Si2": 3.15, "H3": -0.63, "F4": -0.85, "F5": -0.86}, "work_function_eV": {"clean": 5.15, "with_it": 4.57}, "largest_move_of_a_slab_atom_Å": 0.01, "wavenumbers_cm-1": "17 18 27 39 52 54 278 281 382 801 805 812 924 947 2292", "structure_Å": "F1 0.00 0.00 2.91; Si2 0.47 -1.46 3.33; H3 0.32 -1.64 4.77; F4 -0.40 -2.53 2.54; F5 1.99 -1.63 2.91"}, "doubts": ["Some of these results are doubtful; see the notes after them."], "notes_on_the_results": {"doubts": ["In DFT 2 of its 5 starts didn't stay whole, and the lowest of those became SiF3* + H*, so this minimum may be a high and short-lived one, whose energy is no guide to how strongly the face binds it."]}, "run_times": ["a search for a fragment's poses with the learned potential PET-MAD (77 atoms): 903 s on 16 vCPUs (Intel Xeon).", "relaxations with a learned potential, and not DFT (77 atoms): 43 s on one shared H100.", "rev-vdW-DF2 relaxation of a slab, 6 runs (72 to 77 atoms): 34 to 397 s each on 16 vCPUs (AMD EPYC).", "rev-vdW-DF2 single point on a slab, with a search for lower electronic states, 3 runs (72 to 77 atoms): 21 to 398 s each on 16 vCPUs (AMD EPYC).", "r²SCAN+rVV10 single point on a slab, with a search for lower electronic states, 2 runs (72 to 77 atoms): 139 to 685 s each on 16 vCPUs (AMD EPYC, Intel Xeon).", "optB88-vdW single point on a slab, with a search for lower electronic states, 2 runs (72 to 77 atoms): 38 to 74 s each on 16 vCPUs (AMD EPYC, Intel Xeon).", "RPBE single point on a slab, with a search for lower electronic states, 2 runs (72 to 77 atoms): 29 to 57 s each on 16 vCPUs (AMD EPYC, Intel Xeon).", "rev-vdW-DF2 force constants of an adsorbate by finite differences in the DFT code (77 atoms): 509 s on 16 vCPUs (AMD EPYC)."]}